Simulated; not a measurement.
{"formula": "InGa8", "space_group": "I4/mmm", "property": "relaxed structure and formation energy", "method": {"name": "r²SCAN", "program": "dft", "known_error": "On alloys and other crystals with few anions or none in our tests, it missed measured formation enthalpies by 0.05 eV per atom and volumes by 1.5% on average. Its competing phases and elements may have used any of our builds. Put on one zero, their energies agreed within 0.13 meV per atom in nine of ten, but about one magnetic run in fifty ended in another state."}, "notes": ["A learned potential took the relaxation's first steps, and DFT finished it. No distortion of lower symmetry was looked for, except any that an order of spins or orbitals brings, so the crystal may be unstable against one.", "The hull is built from a list of measured and predicted phases of these elements, in the same method. Most of those were relaxed by a learned potential and then loosely by DFT, which in a few left the potential's cell as it was.", "The states at the Fermi level are averaged over about 0.1 eV.", "A label such as Ga1 counts that element's sites, in the structure's order.", "The formation energy is relative to tetragonal In and α-Ga."], "caution": "Some of these results are doubtful; see the notes after them.", "values": {"formation_energy_eV_per_atom": 0.137, "energy_above_hull_meV_per_atom": 137, "cohesive_energy_eV_per_atom": 2.65, "band_gap_eV": 0.0, "states_at_fermi_level_per_eV_per_atom": 0.33, "unenhanced_sommerfeld_coefficient_mJ_per_K2_per_mol_of_atoms": 0.77, "density_g_per_cm3": 6.59, "volume_Å3_per_atom": 18.83, "magnetic_order": "none", "dimensions_of_bonding": 3, "is_polar": false, "nearest_neighbours_Å": {"Ga–Ga": 2.75, "In–Ga": 2.95}, "neighbours": {"In": "12 Ga (4 at 2.95 and 8 at 3.09 Å) [cuboctahedron]", "Ga1": "10 Ga at 2.84 to 3.08 Å and 2 In at 3.09 Å [cuboctahedron]", "Ga2": "11 Ga at 2.75 to 3.08 Å and 1 In at 2.95 Å [cuboctahedron]"}, "lowest_mixture_of_other_formulas": [{"formula": "Ga", "share_of_atoms": 0.889}, {"formula": "In", "share_of_atoms": 0.111}], "energy_above_that_mixture_meV_per_atom": 137}, "structure": {"cell": {"a": 8.643, "c": 4.538}, "sites": [["In", "2a", 0, 0, 0], ["Ga", "8h", 0.3279, 0.3279, 0], ["Ga", "8i", 0.341, 0, 0]], "relaxed_in": "r²SCAN", "before_relaxation": {"source": "a calculated one from the Alexandria database", "space_group": "I4/mmm", "cell": {"a": 8.685, "c": 4.755}, "sites": [["In", "2a", 0, 0, 0], ["Ga", "8h", 0.3302, 0.3302, 0], ["Ga", "8i", 0.3402, 0, 0]]}}, "notes_on_the_results": {"notes": ["In a separate calculation of its elastic constants at 0 K, a strain lowered the structure's energy, so it came out mechanically unstable. These values are for it undistorted.", "Another structure of this formula, one from Alexandria in space group I4/mmm too, with much the same sites, lies 6 meV per atom above the crystal.", "No moments survive from a start with parallel spins."]}, "run_times": {"relaxation_and_ground_state": ["The learned potential PET-MAD, first guess at the structure, which DFT may not use (9 atoms): 18 s on 4 vCPUs (AMD EPYC).", "r²SCAN single point, 4 runs (9 atoms): from 8 s (48 k-points, spin-polarised) to 17 s (648 k-points) on 4 vCPUs (AMD EPYC), summing to 46 s.", "r²SCAN relaxation (9 atoms, 256 k-points, 8 steps): 24 s on 4 vCPUs (AMD EPYC).", "r²SCAN relaxation (9 atoms, 648 k-points, 10 steps): 12 s on 16 vCPUs (AMD EPYC).", "r²SCAN single point with band energies (9 atoms, 320 k-points, bands at 140 k-points): 10 s on 16 vCPUs (AMD EPYC).", "Together these used 12 vCPU-minutes."]}}